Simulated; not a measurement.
{"formula": "CaB2C2", "space_group": "I4/mcm", "property": "refractive index and optical absorption", "method": {"name": "r²SCAN by independent particles, moved to HSE06's gap, without excitons, local fields, phonons or spin–orbit coupling", "program": "dft", "known_error": "In our tests on 54 crystals with direct gaps over 1.2 eV, it missed the refractive index measured below the gap by 3% on average, while Abbe numbers were about a quarter too high, and absorption near the edge was often only half the measured."}, "notes": ["The onsets share the error of HSE06's gap. In our tests on 150 semiconductors to which it gave 1 to 4 eV, HSE06 missed the measured gap by 0.3 eV on average, and was up to about 1 eV too narrow in ionic ones.", "Coordinates of k are in the reciprocal axes of the conventional cell."], "caution": "Some of these results are doubtful; see the notes after them.", "values": {"refractive_index_at_long_wavelengths": 3.18, "electronic_permittivity": 10.1, "refractive_index_at_589_nm": 6.42, "refractive_index_at_589_nm_by_polarisation": {"across c": 7.13, "along c": 4.77}, "birefringence_at_long_wavelengths": 0.689, "birefringence_at_589_nm": 2.365, "abbe_number": null, "onset_of_direct_absorption_at_1_per_μm_eV": 1.95, "onset_above_band_gap_eV": 0.96, "onset_of_direct_absorption_at_10_per_μm_eV": 1.99, "direct_absorption_at_589_nm_per_μm": 55, "efficiency_of_an_ideal_solar_cell_0.5_μm_thick_by_direct_absorption_percent": 10.5}, "structure": {"cell": {"a": 5.345, "c": 7.391}, "sites": [["Ca", "4a", 0, 0, 0.25], ["B", "8h", 0.1386, 0.6386, 0], ["C", "8h", 0.3404, 0.8404, 0]], "relaxed_in": "r²SCAN", "starting_structure": "a calculated one from the Materials Project"}, "ground_state": {"method": "r²SCAN", "program": "dft", "energy_above_hull_meV_per_atom": 0, "magnetic_order": "none"}, "notes_on_the_results": {"notes": ["Every transition is moved up by 0.65 eV, which makes the least direct gap 1.67 eV, as in HSE06. The band gap in HSE06 is 1.00 eV, and without phonons nothing is absorbed between the two.", "The transition across r²SCAN's least direct gap, at a point near k = (0.03, 0.03, 0.85), is forbidden or nearly so: its Kane energy 2|p|²/m is under 0.01 eV. The first transition at that point whose mean Kane energy is 1 eV or more lies 0.49 eV higher.", "The polarisations' onsets lie close together: their spread, from where one reaches 1 per μm to where all do, is 0.01 eV.", "Up to 9 eV, the mean ε₂, smoothed, has peaks of 32 at 2.2 eV, 3.1 at 5.9 eV and 5.7 at 8.0 eV.", "Light of 589 nm lies above the direct gap, so the index there is the real part of a complex one, which we haven't tested and which can change fast with the wavelength. The mean index doesn't rise from 656 nm to 486, where it is 4.85 and 2.13, so it has no Abbe number.", "Sunlight (AM1.5G) offers 48.5 mA/cm² above the band gap of 1.00 eV, of which a film 500 nm thick on a mirror, with no reflection at its front, absorbs 16.9. With only the radiative loss of a perfect absorber with that gap, a film's efficiency would be 10.5%. That counts only direct absorption. With so indirect a gap a real film also absorbs with a phonon's help, as silicon does, and could be far more efficient.", "The remaining notes are on the crystal's structure and ground state.", "At its size, the gap in r²SCAN is typically 20 to 40% too narrow, by our tests, and can be under half the real one."]}, "run_times": {"this_property": ["HSE06 single point with band energies (10 atoms, 5×5×5 k-mesh, bands at 6 k-points): 41 s on 16 vCPUs (AMD EPYC).", "r²SCAN single point with independent-particle optics, 2 runs (10 atoms, 7×7×7 k-mesh): 4 s (1 k-point for the optics, 23 empty bands) and 69 s (36 empty bands) on 4 vCPUs.", "Together these used 16 vCPU-minutes."]}}